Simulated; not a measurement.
{"material": "amorphous SiO₂/largely crystalline HfO₂ with an oxide layer of 75% Be and 25% Mg", "family": "dipole layers between amorphous silica and largely crystalline hafnia", "design": {"dopant": "Be", "codopant": "Mg", "share": 25}, "added_cations_1e14_per_cm2": {"Be": 5.44, "Mg": 1.81}, "method": "Learned potentials made this structure. NEP89 quenched the two films, and PET-MAD relaxed them, and then, with every mass set to 25 u, melted the middle of the stack at 5000 K, held it at 3200 K for 4.5 ps, cooled it to 1400 K in 9 ps and then to 100 K, and relaxed it. r²SCAN at 500 eV (PAW, Γ point, dipole correction) then relaxed it for up to 12 steps, towards 0.12 eV/Å. Atoms tagged 0 stayed where the potentials put them, and those tagged 2 moved as one body. The undoped stacks' and crystalline oxides' values were calculated beforehand in the DFT code, with the same PAW files. A threshold shift is the vacuum step of a blank, which is the same stack with a layer of HfO₂, less this stack's.", "check_against_measurements": "This method missed its check: for six elements, differences between mean shifts were 0.32 V off, where 0.25 was allowed and predicting no change gives 0.44. That supports a large change's direction, and not its size. The other quantities are unchecked. No measured shift was compared for Be.", "limits": "There is no silicon channel, gate metal or fixed charge, and the layer was put at the interface by hand. The potentials have no explicit long-range electrostatics. PET-MAD's energies favour large dipoles more than r²SCAN's do, so it probably exaggerates differences between layers. The slab's free faces can set its gap. The melt's height is fixed by an assumed volume for each oxide, which the added thickness mostly repeats.", "note": "This is one small glass. Its step scatters from glass to glass by 0.6 to 1.2 V, depending on the layer, so only the mean of many is a prediction. A state's shares are as the DFT code divides it among the atoms, and another division would give other shares.", "zero_of_the_shifts": "The blank only adds HfO₂ to HfO₂, which should shift nothing, yet its vacuum step lies 0.26 ± 0.05 V from that of the stack with no layer, for an unknown cause. So the zero of these shifts is unsure by about that much, and those from the blank were mostly more negative than the measured ones.", "threshold_shift_of_all_cells_V": {"mean": 0.016, "standard_error": 0.08, "cells": 127, "mean_from_the_stack_with_no_layer": 0.277}, "r2SCAN": {"vacuum_step_hafnia_less_silica_eV": -2.209, "slab_gap_eV": 4.046, "highest_filled_state_shares": {"O": 0.93, "Si": 0.01, "Hf": 0.03, "Be": 0.02, "Mg": 0.01}, "lowest_empty_state_shares": {"O": 0.39, "Si": 0.0, "Hf": 0.61, "Be": 0.0, "Mg": 0.0}, "threshold_shift_V": 1.461, "largest_force_left_eV_per_angstrom": 0.062, "dopants": {"Be": {"effective_coordination_number": 2.92, "oxygen_bond_angstrom": 1.523, "share_of_its_oxygens_on_Si": 0.21, "share_of_its_oxygens_on_Hf": 0.79}, "Mg": {"effective_coordination_number": 3.64, "oxygen_bond_angstrom": 1.952, "share_of_its_oxygens_on_Si": 0.5, "share_of_its_oxygens_on_Hf": 0.62}}, "Si_O_Si_bridges": 43, "oxygens_on_one_Si": 11, "O_O_bonds": 0}, "structure_from_the_learned_potentials": {"cell_angstrom": [10.5, 10.5, 28.0], "elements": "O Si Si O Si Si O O O O O O O O Si Si O Si O O Si O Si O O O O O O O O O Si Si Si Si O Si O O O O O O O O O Si Si Si O O Si O Si Si Si O O Si O Si O O O O O O O O Si O O O O Hf O Hf Hf O O Hf O O Hf O O O O O O O O O Hf O O O O Hf Hf O Hf Hf Hf O O Hf O Hf O O Hf Hf Hf O Hf O Hf Hf O Hf O O O O O O O O O O O O Hf O O Hf O O Hf Hf O O O Be Be O Mg O O O O Be Be Be Be Mg O O", "tags": "0011110101001001111010101000011110000011100111111000010001011110000010012121122121112112222211121212122112222122222112121111111221211112222112121111111111111111", "positions_angstrom": [[3.792, 8.636, 7.84], [7.759, 6.128, 6.107], [9.515, 1.156, 9.599], [4.156, 6.428, 14.749], [0.09, 8.708, 9.151], [2.046, 9.514, 11.313], [2.529, 9.743, 5.911], [4.196, 4.969, 10.032], [0.84, 8.974, 7.714], [9.686, 7.371, 9.141], [9.82, 1.981, 8.242], [0.315, 0.647, 6.222], [1.205, 8.528, 10.336], [5.934, 2.507, 5.816], [5.158, 8.145, 8.581], [6.334, 0.105, 11.995], [5.472, 5.826, 16.921], [3.189, 1.153, 9.259], [4.964, 10.321, 12.842], [5.305, 6.587, 8.199], [0.523, 1.378, 12.21], [7.894, 6.068, 7.718], [4.337, 8.85, 13.217], [7.062, 10.428, 5.771], [8.232, 4.318, 12.397], [6.581, 5.103, 5.659], [7.075, 1.338, 7.969], [5.059, 8.904, 5.533], [7.426, 7.683, 5.698], [5.332, 8.224, 10.176], [2.927, 8.694, 12.409], [5.825, 0.502, 10.529], [5.804, 4.636, 15.905], [0.003, 4.905, 6.246], [1.467, 10.311, 6.996], [2.9, 5.617, 6.04], [6.392, 8.9, 7.839], [5.436, 4.038, 6.124], [2.306, 4.178, 16.699], [7.318, 6.673, 11.298], [5.944, 3.004, 10.028], [0.161, 3.307, 6.092], [8.515, 2.015, 5.92], [0.696, 9.472, 18.851], [0.981, 10.326, 12.229], [0.082, 1.742, 10.691], [3.146, 2.588, 10.052], [8.362, 1.089, 13.959], [6.133, 1.487, 9.284], [7.073, 1.446, 6.35], [10.377, 5.223, 7.845], [4.625, 1.343, 8.548], [3.629, 8.592, 6.204], [8.764, 4.975, 9.995], [6.535, 8.962, 6.2], [9.963, 1.967, 6.622], [4.356, 5.309, 8.464], [4.552, 3.338, 12.174], [9.2, 5.596, 5.525], [4.42, 3.455, 10.587], [2.953, 10.497, 10.388], [6.338, 7.881, 11.448], [9.702, 10.048, 9.437], [1.372, 5.433, 5.572], [4.016, 4.548, 5.453], [2.956, 5.472, 7.665], [5.168, 4.098, 7.739], [2.117, 0.875, 8.069], [9.714, 1.534, 13.167], [3.246, 7.139, 5.632], [9.157, 5.873, 8.698], [8.059, 1.565, 10.151], [4.155, 7.499, 22.547], [8.078, 6.657, 17.859], [0.658, 10.313, 22.502], [5.848, 10.126, 18.382], [7.412, 0.909, 18.076], [0.657, 3.693, 21.012], [4.158, 8.945, 21.025], [5.325, 7.69, 12.706], [5.909, 5.108, 20.531], [0.626, 3.01, 16.852], [4.088, 9.268, 18.948], [4.54, 3.894, 15.186], [4.156, 3.692, 21.014], [7.128, 4.928, 15.056], [2.279, 4.827, 13.695], [5.909, 10.358, 20.541], [0.656, 5.058, 22.487], [7.655, 10.312, 22.502], [7.659, 5.06, 22.487], [2.407, 5.107, 20.531], [7.943, 3.756, 18.886], [6.078, 8.564, 17.116], [2.473, 10.424, 18.432], [7.654, 2.255, 22.543], [10.195, 5.587, 13.842], [7.654, 7.499, 22.546], [9.794, 1.57, 17.47], [5.906, 6.355, 22.117], [9.29, 10.359, 18.417], [4.155, 2.253, 22.545], [0.657, 8.946, 21.028], [3.272, 3.117, 13.645], [8.772, 4.192, 14.29], [2.408, 2.578, 20.73], [9.407, 7.832, 20.736], [7.657, 8.946, 21.026], [9.406, 10.358, 20.546], [2.341, 5.266, 18.414], [5.906, 7.832, 20.734], [2.406, 10.359, 20.543], [9.406, 6.353, 22.117], [9.405, 1.111, 22.126], [2.406, 6.354, 22.117], [4.48, 0.759, 17.338], [9.282, 5.335, 18.441], [0.657, 2.255, 22.542], [7.903, 2.66, 17.244], [5.906, 1.107, 22.124], [1.743, 2.293, 12.686], [0.882, 7.964, 16.73], [4.207, 8.978, 14.832], [3.143, 1.833, 15.191], [0.645, 3.981, 18.777], [2.924, 7.0, 17.564], [8.403, 10.213, 14.719], [9.406, 2.58, 20.732], [4.161, 10.311, 22.499], [10.187, 8.12, 14.936], [4.158, 5.058, 22.488], [0.288, 3.381, 14.883], [7.676, 9.063, 18.924], [2.086, 1.732, 17.698], [4.45, 7.425, 16.343], [9.408, 5.107, 20.53], [5.905, 2.579, 20.731], [7.655, 3.694, 21.013], [2.407, 7.833, 20.735], [3.833, 3.843, 18.753], [3.892, 2.781, 16.969], [2.407, 1.109, 22.125], [9.315, 4.155, 16.739], [0.657, 7.499, 22.546], [9.552, 9.132, 16.925], [0.847, 4.566, 14.098], [8.255, 5.548, 11.382], [8.123, 2.324, 15.038], [7.817, 3.313, 10.786], [7.181, 9.241, 11.803], [0.481, 6.459, 18.031], [6.015, 3.265, 16.899], [1.591, 6.775, 15.219], [2.76, 6.018, 14.55], [7.322, 7.91, 17.853], [0.274, 6.877, 14.394], [9.228, 9.179, 15.386], [3.492, 0.045, 15.59], [7.169, 1.206, 12.844], [2.229, 9.492, 16.663]]}, "structure_after_r2SCAN": {"cell_angstrom": [10.5, 10.5, 28.0], "elements": "O Si Si O Si Si O O O O O O O O Si Si O Si O O Si O Si O O O O O O O O O Si Si Si Si O Si O O O O O O O O O Si Si Si O O Si O Si Si Si O O Si O Si O O O O O O O O Si O O O O Hf O Hf Hf O O Hf O O Hf O O O O O O O O O Hf O O O O Hf Hf O Hf Hf Hf O O Hf O Hf O O Hf Hf Hf O Hf O Hf Hf O Hf O O O O O O O O O O O O Hf O O Hf O O Hf Hf O O O Be Be O Mg O O O O Be Be Be Be Mg O O", "tags": "0011110101001001111010101000011110000011100111111000010001011110000010012121122121112112222211121212122112222122222112121111111221211112222112121111111111111111", "positions_angstrom": [[3.792, 8.636, 7.84], [7.759, 6.128, 6.107], [9.377, 1.151, 9.553], [3.714, 6.868, 14.631], [0.024, 8.751, 9.126], [1.968, 9.644, 11.335], [2.529, 9.743, 5.911], [4.163, 5.008, 10.032], [0.84, 8.974, 7.714], [9.688, 7.372, 9.136], [9.82, 1.981, 8.242], [0.315, 0.647, 6.222], [1.058, 8.697, 10.389], [5.934, 2.507, 5.816], [5.158, 8.145, 8.581], [6.223, 0.237, 11.984], [4.986, 6.215, 16.841], [3.186, 1.181, 9.243], [4.855, 10.467, 12.819], [5.305, 6.587, 8.199], [0.313, 1.467, 12.269], [7.894, 6.068, 7.718], [4.212, 9.01, 13.233], [7.062, 10.428, 5.771], [7.994, 4.426, 12.371], [6.581, 5.103, 5.659], [7.075, 1.338, 7.969], [5.059, 8.904, 5.533], [7.426, 7.683, 5.698], [5.323, 8.258, 10.186], [2.853, 8.758, 12.369], [5.746, 0.494, 10.488], [5.321, 5.047, 15.801], [0.003, 4.905, 6.246], [1.467, 10.311, 6.996], [2.9, 5.617, 6.04], [6.392, 8.9, 7.839], [5.436, 4.038, 6.124], [1.797, 4.628, 16.596], [7.306, 6.838, 11.377], [5.85, 3.012, 10.099], [0.161, 3.307, 6.092], [8.515, 2.015, 5.92], [0.188, 9.949, 18.775], [1.015, 10.504, 12.345], [-0.159, 1.698, 10.744], [3.088, 2.628, 10.006], [8.055, 1.382, 13.945], [6.131, 1.513, 9.294], [7.073, 1.446, 6.35], [10.377, 5.223, 7.845], [4.625, 1.343, 8.548], [3.629, 8.592, 6.204], [8.702, 5.021, 10.01], [6.535, 8.962, 6.2], [9.963, 1.967, 6.622], [4.356, 5.309, 8.464], [4.291, 3.471, 12.2], [9.2, 5.596, 5.525], [4.327, 3.495, 10.6], [2.906, 10.571, 10.405], [6.294, 8.023, 11.506], [9.55, 10.051, 9.336], [1.372, 5.433, 5.572], [4.016, 4.548, 5.453], [2.956, 5.472, 7.665], [5.168, 4.098, 7.739], [2.117, 0.875, 8.069], [9.545, 1.487, 13.295], [3.246, 7.139, 5.632], [9.157, 5.873, 8.698], [7.918, 1.609, 10.088], [3.624, 8.001, 22.443], [7.555, 7.102, 17.8], [0.127, 10.815, 22.398], [5.331, 10.574, 18.277], [6.907, 1.352, 17.978], [0.126, 4.196, 20.908], [3.627, 9.447, 20.921], [5.281, 7.882, 12.786], [5.378, 5.61, 20.426], [0.14, 3.439, 16.753], [3.564, 9.724, 18.85], [4.027, 4.346, 15.113], [3.626, 4.195, 20.91], [6.645, 5.302, 14.95], [1.853, 5.238, 13.556], [5.378, 10.86, 20.436], [0.125, 5.561, 22.383], [7.124, 10.815, 22.397], [7.128, 5.562, 22.383], [1.876, 5.609, 20.427], [7.437, 4.199, 18.767], [5.564, 8.974, 17.073], [1.959, 10.868, 18.303], [7.124, 2.757, 22.439], [9.765, 5.998, 13.702], [7.124, 8.002, 22.441], [9.3, 2.002, 17.373], [5.375, 6.857, 22.013], [8.788, 10.793, 18.309], [3.624, 2.755, 22.441], [0.126, 9.449, 20.923], [2.865, 3.518, 13.547], [8.367, 4.613, 14.277], [1.877, 3.08, 20.626], [8.876, 8.334, 20.631], [7.126, 9.448, 20.922], [8.875, 10.861, 20.441], [1.817, 5.709, 18.3], [5.375, 8.334, 20.63], [1.875, 10.862, 20.438], [8.875, 6.856, 22.013], [8.874, 1.614, 22.022], [1.876, 6.857, 22.013], [3.965, 1.202, 17.255], [8.772, 5.78, 18.326], [0.126, 2.757, 22.437], [7.415, 3.082, 17.144], [5.375, 1.61, 22.02], [1.384, 2.595, 12.639], [0.4, 8.376, 16.555], [3.916, 9.362, 14.81], [2.689, 2.25, 15.106], [0.129, 4.435, 18.678], [2.388, 7.443, 17.43], [7.801, 10.574, 14.794], [8.875, 3.082, 20.627], [3.63, 10.813, 22.395], [9.58, 8.449, 14.86], [3.627, 5.561, 22.383], [-0.145, 3.803, 14.767], [7.167, 9.521, 18.835], [1.589, 2.192, 17.611], [3.979, 7.813, 16.276], [8.877, 5.609, 20.425], [5.374, 3.082, 20.626], [7.124, 4.196, 20.908], [1.876, 8.335, 20.631], [3.321, 4.305, 18.656], [3.395, 3.221, 16.876], [1.876, 1.612, 22.02], [8.828, 4.593, 16.619], [0.126, 8.001, 22.442], [9.079, 9.52, 16.87], [0.416, 4.975, 13.941], [8.141, 5.638, 11.349], [7.789, 2.695, 14.921], [7.721, 3.345, 10.816], [7.122, 9.394, 11.879], [-0.033, 6.877, 17.848], [5.527, 3.658, 16.778], [1.157, 7.313, 14.971], [2.314, 6.497, 14.332], [6.812, 8.362, 17.796], [-0.208, 7.319, 14.22], [8.654, 9.508, 15.368], [3.023, 0.428, 15.421], [7.001, 1.48, 12.697], [1.703, 9.955, 16.524]]}, "run_times": ["melt and quench of 2 cells with the learned potential PET-MAD, 64 runs (160 atoms): 1,995 to 9,053 s each on 4 vCPUs (AMD EPYC, Intel Xeon).", "r²SCAN relaxation, 128 runs (160 atoms): 138 to 1,126 s each on 16 vCPUs (AMD EPYC, Intel Xeon).", "HSE06 single point, 4 runs (160 atoms): 583 to 738 s each on 16 vCPUs (Intel Xeon)."]}